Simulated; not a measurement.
{"subject": "A step of wet etching: the Si–Si bond of Si(SiH₃)₂F–SiH₃, attacked in water by H₂O₂ with F⁻, as an oxidant, with 3 further water molecules", "context": "The cluster is a free molecule that stands for one site of silicon, with no lattice to hold it. The etchant is met in buffered HF with H₂O₂. Clusters and etchants are crossed systematically, so this needn't be a workable etch, and one step's rate isn't a film's etch rate.", "cluster_smiles": "F[Si:1]([SiH3])([SiH3])[SiH3:2]", "etchant_smiles": "[OH:3][OH:4].[F-]", "numbered_atoms": "1 is the centre, 2 leaves it, and 3 or an atom like it attacks, and parts from 4. Protons on N, O, S and halogens are free to move, so the names are of the starting forms.", "total_charge": -1, "method": {"search": "A learned potential (OrbMol-v2), with a correction for the solvent that we fitted to DFT, searched at random for the complexes, intermediates and saddles, with protons passing directly or by way of the other molecules. It kept only paths on which the named etchant breaks the named bond, though a water may bind the centre too, and which leave the cluster's other bonds whole. So an attack by another of the molecules, on another bond or on a capping group may be faster. Most of that search ran on a quicker network that we taught to copy the potential, which then refined the lowest. All structures are closed shells, so no path by way of radicals, or of the solid's own electrons and holes, was searched.", "structures_and_vibrations": "B3LYP-D4 in PySCF, in a C-PCM continuum of water with SMD's radii (but at least 2 Å for metals), then converged the lowest candidates, followed each saddle downhill to both its ends by relaxations in short steps, and gave the vibrations, by differences of its forces. Its basis is def2-SVP on H to F, and def2-TZVP on heavier atoms without the main groups' f functions, with diffuse functions on N, chalcogens and halogens. Every structure, vibration and energy here is from DFT or beyond. ", "energies": "Final energies are single points by PySCF, in the def2-TZVPD basis with density fitting, in SMD's continuum of water at 25 °C, with SMD18's radii for Br and I and at least 2 Å for each metal. Elements past Kr have def2's scalar-relativistic core potentials, and there is no other relativity, no spin–orbit coupling and no counterpoise correction. The second continuum is C-PCM, with 1.2 times the van der Waals radii (1.32 Å for H, and at least 2.4 Å for metals) and no surface tensions. The values in a vacuum are on the same structures. There most ions with two or more negative charges don't bind their last electrons, which only the basis holds in. CCSD(T) is a composite estimate of its basis limit in a vacuum, with ωB97M-V's solvation energy added: Hartree–Fock in quadruple zeta, MP2's correlation extrapolated from triple and quadruple zeta (both by PySCF), and Psi4's DLPNO-CCSD(T) less its local MP2 in triple zeta, with its normal cut-offs, but for a tight one on pairs and looser ones on triples. The bases are jun-cc-pV(n+d)Z for H, B to F and Al to Cl, cc-pwCVnZ for the d block, and aug-cc-pwCVnZ less its highest diffuse shell for the heavier p block, with core potentials from Cu on. The d block's outer cores and the heavier p block's d shells are correlated, and other cores are frozen. On 14 small reactions of ours, the local approximation was 0.014 eV (0.6% of their mean size) from canonical CCSD(T) on average, and at most 0.04 eV (3%), and bound every complex a little too weakly. ωB97M-V was repeated in def2-QZVPPD, as a check of the basis. Psi4 repeated ωB97M-V as a second code, with PCMSolver's IEF-PCM on the same spheres, in the median of five tilings. It began from PySCF's orbitals in a small basis, and took from PySCF SMD's surface tensions and any core potentials' integrals.", "charges_and_bond_orders": "Charges, Wiberg's bond orders (both in intrinsic atomic orbitals) and frontier levels are ωB97M-V's in SMD. Atoms are numbered by their lines in that point's own structure, and angles are in degrees.", "free_energies": "A free energy adds to each method's energy the zero-point and thermal terms of a rigid rotor and harmonic oscillator, with Grimme's free-rotor entropy for soft modes, at 1 mol/L. Each state is the lowest arrangement that was found for it, with no symmetry number or entropy of conformers, so values are for one bond. Changes of conformer and of hydrogen bonds, the moves of protons away from an intermediate's centre or within the reactants' and products' complexes, and a metal's uptake of water are all taken to be fast.", "barriers_and_rates": "The barrier is the largest rise in free energy along the path, from the separate reactants, their complex, or any intermediate that is reached before that rise's top. B3LYP-D4, with estimated thermal terms, judges which minima off the path are so reached. But where such a minimum seemed deep enough to raise the barrier, and its way in lay within about 30 kJ/mol of that top, ωB97M-V at 25 °C settles it for all methods. Every method's barrier is along the path that is lowest by ωB97M-V, which needn't be its own lowest. Rates are Eyring's, with no tunnelling or recrossing. The continuum is that of pure water at 25 °C at every temperature, which is a rough stand-in for a hot or concentrated bath, and its own entropy is counted in the energy. Bringing molecules together costs a gas's entropy here, so a barrier from the separate reactants probably grows too fast with temperature, by roughly 15 kJ/mol in 100 K, and these rates give no reliable activation energy."}, "known_errors": "These calculations missed their check against measurements, in every method. On 31 measured rates of molecules in water, ωB97M-V's barriers are 13 kJ/mol (17%) off on average, which is over a hundredfold in rate. It orders 49 of 53 clearly different pairs of molecules' rates rightly, but its differences are about as far off as the measured ones are large. Against 19 etch rates of Si, Ge and their compounds, each taken as one site's barrier, it's 27 kJ/mol (30%) off, and orders only 16 of 21 clear pairs rightly, so it doesn't predict selectivities. Its 22 activation energies are 30 kJ/mol (51%) too low on average. No molecule tested an oxidation, fluoride's attack on Si, or any bond of Si or Ge but Si–O, and nothing tested HfO₂, ZrO₂, a low-k film or any III–V compound but AlN. For Si–Si and Si–H bonds, ωB97M-V's barriers are 4 kJ/mol (5%) off on average against five etch rates of silicon, in baths with no oxidant. In our oxidations by peroxides, ωB97M-V is on average 14 kJ/mol (about 12% of the barrier) above CCSD(T) at 100 highest saddles whose O–O is over 1.7 Å, by up to 49, but on average level with it at 292 shorter ones. So a barrier with a long O–O is probably too high, and its choice between two mechanisms with unlike O–O lengths is unreliable. The products' complex is the lowest oxidised form that was found, which may lie further steps beyond the last saddle. In our own tests, three new searches in place of the one, with an earlier and less thorough way of following them up, moved 102 barriers by 4 kJ/mol (6%) on average, 13 of them by over 10, and by at most 26. Converging and vibrating the structures again in a triple-zeta basis on every atom moved 21 smaller cases' barriers by 1.2 kJ/mol (1.4%) on average, and by at most 4. The forces leave out the grid's response. Adding it, on a finer grid, moved 34 structures' free energies by 0.3 kJ/mol on average (0.4% of a typical barrier), and by at most 3.", "separate_reactants": {"about": "The zero of every level is the cluster alone at 1 mol/L, and the etchant together with its waters at 1 mol/L, each in the continuum. That leaves out the coming together of F⁻ and H₂O₂ from a dilute bath, whose free energy is −6 kJ/mol by ωB97M-V at 1 mol/L, from three waters round each. The etchant's waters are arranged as in a further search, for forms with fewer hydrogen bonds, whose softer vibrations lower the free energy. ", "cluster": {"centre": "Si2", "centre's_charge": 0.55, "centre's_neighbours": [{"atoms": "Si2–Si5", "group": "SiH₃, which leaves", "length_ang": 2.353, "bond_order": 0.97, "charge": 0.38}, {"atoms": "Si2–F1", "group": "F", "length_ang": 1.655, "bond_order": 0.59, "charge": -0.59, "hydrogen_bonds_accepted": 0, "angle_from_the_leaving_atom": 108}, {"atoms": "Si2–Si3", "group": "SiH₃", "length_ang": 2.353, "bond_order": 0.97, "charge": 0.38, "angle_from_the_leaving_atom": 111}, {"atoms": "Si2–Si4", "group": "SiH₃", "length_ang": 2.353, "bond_order": 0.97, "charge": 0.38, "angle_from_the_leaving_atom": 111}], "highest_filled_eV": -9.659, "lowest_empty_eV": 0.557}, "etchant_with_its_waters": {"molecules": "H₂O₂ + F⁻ + 3 H₂O", "highest_filled_eV": -10.671, "imaginary_modes_counted_as_real_per_cm": ["10i"]}}, "mechanism": "oxidation in several steps", "lowest_path_found": [{"point": "the reactants' complex", "molecules": "Si₄H₉F + H₂O₂ + F⁻ + 3 H₂O", "free_energy_at_25_C_kJ_per_mol": {"ωB97M-V": 13.9, "PBE0-D3(BJ)": 23.0, "r²SCAN-D4": 16.4, "LC-ωPBE-D3(BJ)": 22.1, "ωB97M-V in C-PCM": 15.1}, "energy_without_thermal_terms_by_ωB97M-V_kJ_per_mol": -64.9, "centre": "Si2", "centre's_charge": 0.56, "centre's_neighbours": [{"atoms": "Si2–Si5", "group": "SiH₃, which leaves", "length_ang": 2.344, "bond_order": 0.97, "charge": 0.39}, {"atoms": "Si2–F1", "group": "F", "length_ang": 1.691, "bond_order": 0.52, "charge": -0.63, "hydrogen_bonds_accepted": 0, "angle_from_the_leaving_atom": 103}, {"atoms": "Si2–Si3", "group": "SiH₃", "length_ang": 2.345, "bond_order": 0.97, "charge": 0.39, "angle_from_the_leaving_atom": 115}, {"atoms": "Si2–Si4", "group": "SiH₃", "length_ang": 2.343, "bond_order": 0.97, "charge": 0.39, "angle_from_the_leaving_atom": 116}]}, {"point": "saddle 1", "what": "Between the two ends of its descents, Si2–O6 forms and H21 moves from O6 to F8.", "unstable_mode_per_cm": "75i", "that_mode_mostly_changes": ["F8–H21", "Si2–O6", "O6–H21"], "free_energy_at_25_C_kJ_per_mol": {"ωB97M-V": 39.3, "PBE0-D3(BJ)": 44.8, "r²SCAN-D4": 34.2, "LC-ωPBE-D3(BJ)": 47.0, "ωB97M-V in C-PCM": 30.3}, "energy_without_thermal_terms_by_ωB97M-V_kJ_per_mol": -38.2, "centre": "Si2", "centre's_charge": 0.55, "centre's_neighbours": [{"atoms": "Si2–Si5", "group": "SiH₃, which leaves", "length_ang": 2.355, "bond_order": 0.95, "charge": 0.37}, {"atoms": "Si2–F1", "group": "F", "length_ang": 1.741, "bond_order": 0.45, "charge": -0.66, "hydrogen_bonds_accepted": 0, "angle_from_the_leaving_atom": 93}, {"atoms": "Si2–Si3", "group": "SiH₃", "length_ang": 2.351, "bond_order": 0.96, "charge": 0.38, "angle_from_the_leaving_atom": 119}, {"atoms": "Si2–Si4", "group": "SiH₃", "length_ang": 2.352, "bond_order": 0.96, "charge": 0.38, "angle_from_the_leaving_atom": 120}, {"atoms": "Si2–O6", "group": "OH(O)", "length_ang": 2.134, "bond_order": 0.27, "charge": -0.43, "hydrogen_bonds_accepted": 1, "angle_from_the_leaving_atom": 85}], "other_changing_bonds": [{"atoms": "O6–H21", "length_ang": 1.15, "bond_order": 0.48}, {"atoms": "F8–H21", "length_ang": 1.202, "bond_order": 0.35}]}, {"point": "intermediate 1", "what": "an adduct", "molecules": "Si₄H₁₀O₂F⁻ + HF + 3 H₂O", "free_energy_at_25_C_kJ_per_mol": {"ωB97M-V": 35.8, "PBE0-D3(BJ)": 41.9, "r²SCAN-D4": 31.1, "LC-ωPBE-D3(BJ)": 45.2, "ωB97M-V in C-PCM": 26.8}, "energy_without_thermal_terms_by_ωB97M-V_kJ_per_mol": -41.5, "centre": "Si2", "centre's_charge": 0.58, "centre's_neighbours": [{"atoms": "Si2–Si5", "group": "SiH₃, which leaves", "length_ang": 2.358, "bond_order": 0.94, "charge": 0.36}, {"atoms": "Si2–F1", "group": "F", "length_ang": 1.777, "bond_order": 0.41, "charge": -0.67, "hydrogen_bonds_accepted": 0, "angle_from_the_leaving_atom": 90}, {"atoms": "Si2–Si3", "group": "SiH₃", "length_ang": 2.352, "bond_order": 0.95, "charge": 0.37, "angle_from_the_leaving_atom": 120}, {"atoms": "Si2–Si4", "group": "SiH₃", "length_ang": 2.352, "bond_order": 0.95, "charge": 0.37, "angle_from_the_leaving_atom": 120}, {"atoms": "Si2–O6", "group": "O(O)", "length_ang": 1.978, "bond_order": 0.36, "charge": -0.47, "hydrogen_bonds_accepted": 2, "angle_from_the_leaving_atom": 87}]}, {"point": "saddle 2", "what": "Between the two ends of its descents, Si5–O6 forms, Si2–Si5 breaks, O6–O7 breaks, H21 moves from O9 to O7 and H23 moves from F8 to O9.", "unstable_mode_per_cm": "388i", "that_mode_mostly_changes": ["O6–O7", "Si5–O6"], "free_energy_at_25_C_kJ_per_mol": {"ωB97M-V": 64.1, "PBE0-D3(BJ)": 50.4, "r²SCAN-D4": 22.7, "LC-ωPBE-D3(BJ)": 85.7, "ωB97M-V in C-PCM": 59.4}, "energy_without_thermal_terms_by_ωB97M-V_kJ_per_mol": -4.9, "centre": "Si2", "centre's_charge": 0.77, "centre's_neighbours": [{"atoms": "Si2–Si5", "group": "SiH₃, which leaves", "length_ang": 2.473, "bond_order": 0.68, "charge": 0.29}, {"atoms": "Si2–F1", "group": "F", "length_ang": 1.764, "bond_order": 0.41, "charge": -0.61, "hydrogen_bonds_accepted": 2, "angle_from_the_leaving_atom": 163}, {"atoms": "Si2–Si3", "group": "SiH₃", "length_ang": 2.357, "bond_order": 0.92, "charge": 0.32, "angle_from_the_leaving_atom": 94}, {"atoms": "Si2–Si4", "group": "SiH₃", "length_ang": 2.357, "bond_order": 0.92, "charge": 0.3, "angle_from_the_leaving_atom": 96}, {"atoms": "Si2–O6", "group": "O(O)", "length_ang": 1.72, "bond_order": 0.66, "charge": -0.57, "hydrogen_bonds_accepted": 0, "angle_from_the_leaving_atom": 71}], "other_changing_bonds": [{"atoms": "Si5–O6", "length_ang": 2.516, "bond_order": 0.15}, {"atoms": "O6–O7", "length_ang": 1.61, "bond_order": 0.81}, {"atoms": "F8–H23", "length_ang": 1.062, "bond_order": 0.49}, {"atoms": "O9–H23", "length_ang": 1.314, "bond_order": 0.33}], "other_imaginary_modes_counted_as_real_per_cm": ["26i"]}, {"point": "the products' complex", "molecules": "Si₄H₉OF₂⁻ + 4 H₂O", "free_energy_at_25_C_kJ_per_mol": {"ωB97M-V": -512.4, "PBE0-D3(BJ)": -476.1, "r²SCAN-D4": -497.4, "LC-ωPBE-D3(BJ)": -490.9, "ωB97M-V in C-PCM": -518.1}, "energy_without_thermal_terms_by_ωB97M-V_kJ_per_mol": -595.6, "centre": "Si2", "centre's_charge": 1.14, "centre's_neighbours": [{"atoms": "Si2–Si5", "group": "SiH₃(O), which leaves", "length_ang": 3.047, "bond_order": 0, "charge": 1.01}, {"atoms": "Si2–F1", "group": "F", "length_ang": 1.762, "bond_order": 0.44, "charge": -0.65, "hydrogen_bonds_accepted": 0}, {"atoms": "Si2–Si3", "group": "SiH₃", "length_ang": 2.353, "bond_order": 0.92, "charge": 0.32}, {"atoms": "Si2–Si4", "group": "SiH₃", "length_ang": 2.355, "bond_order": 0.92, "charge": 0.32}, {"atoms": "Si2–O7", "group": "O(Si)", "length_ang": 1.693, "bond_order": 0.67, "charge": -0.99, "hydrogen_bonds_accepted": 1}, {"atoms": "Si2–F8", "group": "F", "length_ang": 1.826, "bond_order": 0.38, "charge": -0.62, "hydrogen_bonds_accepted": 2}]}], "barrier": {"at_25_C_kJ_per_mol": {"ωB97M-V": 64.1, "PBE0-D3(BJ)": 50.4, "r²SCAN-D4": 34.2, "LC-ωPBE-D3(BJ)": 85.7, "ωB97M-V in C-PCM": 59.4}, "range_over_the_methods_kJ_per_mol": 51.5, "that_range_as_percent_of_ωB97M-V's_barrier": 80, "by_ωB97M-V_it_runs": "from the separate reactants to saddle 2", "its_parts_by_ωB97M-V_kJ_per_mol": {"energy_in_a_vacuum": -73.6, "the_continuum": 68.7, "zero_point_energy": 2.4, "thermal_enthalpy": -5.5, "minus_T_times_entropy": 72.1}, "the_same_rise_by_the_structures'_B3LYP-D4_kJ_per_mol": 59.6, "the_same_rise_in_repeats_kJ_per_mol": {"ωB97M-V/def2-QZVPPD": 66.1, "ωB97M-V by Psi4": 64.1}}, "rates": [{"celsius": 25, "barrier_by_ωB97M-V_kJ_per_mol": 64.1, "log10_of_the_rate_per_second_with_1_mol_per_L_of_etchant_with_its_parts_together": {"ωB97M-V": 1.6, "PBE0-D3(BJ)": 4.0, "r²SCAN-D4": 6.8, "LC-ωPBE-D3(BJ)": -2.2, "ωB97M-V in C-PCM": 2.4}}, {"celsius": 80, "barrier_by_ωB97M-V_kJ_per_mol": 76.9, "log10_of_the_rate_per_second_with_1_mol_per_L_of_etchant_with_its_parts_together": {"ωB97M-V": 1.5, "PBE0-D3(BJ)": 3.5, "r²SCAN-D4": 5.8, "LC-ωPBE-D3(BJ)": -1.7, "ωB97M-V in C-PCM": 2.2}}], "net_reaction": {"about": "That bond's reaction with the neutral reagent, between separate molecules in the continuum with no explicit water, each at 1 mol/L but for water, which is pure. The path's own products may differ from these, as by taking up water. Against eight measured equilibria, ωB97M-V's net reactions are 28 kJ/mol (109%) too favourable for the four in which HF replaces a borate's OH, and 6 (47%) off on average for the rest.", "smiles": "F[Si]([SiH3])([SiH3])[SiH3] + OO >> F[Si]([SiH3])([SiH3])O[SiH3] + O", "free_energy_at_25_C_kJ_per_mol": {"ωB97M-V": -517.8, "PBE0-D3(BJ)": -490.4, "r²SCAN-D4": -504.8, "LC-ωPBE-D3(BJ)": -506.5, "CCSD(T)": -526.7, "ωB97M-V in C-PCM": -520.0}, "energy_without_thermal_terms_by_ωB97M-V_kJ_per_mol": -533.5}, "starts_in_the_search": 8536, "series": ["Si–SiH₃, with F or SiH₃ on the centre, in which what changes is the number of SiH₃ groups on the centre", "MF with three M′H₃ groups, one of which leaves, in which what changes is the elements M and M′", "Si(SiH₃)₂F–SiH₃ with each etchant"], "structures_ang": {"the separate cluster": ["F -0.665 1.652 -1.387", "Si -0.177 0.442 -0.370", "Si -0.262 -1.583 -1.567", "Si 2.020 0.928 0.317", "Si -1.659 0.408 1.457", "H 0.639 -1.534 -2.748", "H 0.185 -2.668 -0.656", "H -1.647 -1.870 -2.024", "H 2.937 0.975 -0.852", "H 2.462 -0.149 1.241", "H 2.073 2.232 1.028", "H -1.228 -0.676 2.378", "H -1.630 1.705 2.182", "H -3.047 0.138 1.001"], "the reactants' complex": ["F 1.601 3.306 -1.598", "Si 0.850 1.955 -0.912", "Si -0.443 1.135 -2.688", "Si -0.364 2.885 0.864", "Si 2.664 0.602 -0.300", "O 0.323 -0.775 2.494", "O -0.925 -1.401 2.862", "F -0.193 0.059 0.072", "O -0.667 -3.698 1.480", "O 0.032 -2.425 -0.823", "O -2.845 -0.337 0.197", "H -0.018 -0.235 -3.076", "H -1.886 1.089 -2.331", "H -0.305 2.005 -3.891", "H -1.821 2.637 0.707", "H -0.166 4.361 0.928", "H 0.068 2.320 2.169", "H 2.686 0.366 1.167", "H 3.962 1.235 -0.671", "H 2.601 -0.719 -0.980", "H 0.128 -0.410 1.587", "H -0.854 -2.293 2.419", "H 0.077 -4.235 1.792", "H -0.363 -3.308 0.619", "H -0.017 -1.479 -0.537", "H 0.955 -2.552 -1.092", "H -3.203 0.070 -0.605", "H -1.877 -0.159 0.147"], "saddle 1": ["F -0.590 -0.169 3.628", "Si -0.334 0.115 1.929", "Si 1.939 -0.485 1.976", "Si -0.936 2.385 2.052", "Si -1.938 -1.483 1.281", "O -0.029 0.404 -0.163", "O 0.941 1.455 -0.367", "F -1.799 0.924 -1.620", "O -1.437 -0.925 -3.475", "O 2.510 0.327 -2.263", "O 0.735 -1.730 -1.929", "H 2.445 -1.022 0.686", "H 2.151 -1.535 3.013", "H 2.800 0.669 2.360", "H 0.223 3.227 2.465", "H -1.986 2.565 3.094", "H -1.467 2.937 0.779", "H -1.971 -1.791 -0.172", "H -3.298 -1.024 1.681", "H -1.673 -2.753 2.012", "H -0.905 0.681 -0.854", "H 1.556 1.056 -1.045", "H -1.187 -0.483 -4.300", "H -1.622 -0.191 -2.834", "H 1.991 -0.516 -2.278", "H 3.383 0.080 -1.920", "H 0.490 -1.171 -1.164", "H 0.007 -1.546 -2.570"], "intermediate 1": ["F -0.560 -0.162 3.518", "Si -0.290 0.160 1.792", "Si 1.979 -0.435 1.970", "Si -0.936 2.403 2.082", "Si -1.901 -1.470 1.237", "O -0.039 0.436 -0.151", "O 0.971 1.454 -0.374", "F -1.780 1.025 -1.658", "O -1.470 -0.999 -3.484", "O 2.511 0.233 -2.255", "O 0.661 -1.739 -1.823", "H 2.591 -0.897 0.696", "H 2.141 -1.540 2.959", "H 2.808 0.698 2.476", "H 0.134 3.184 2.768", "H -2.138 2.479 2.962", "H -1.268 3.120 0.821", "H -2.180 -1.643 -0.213", "H -3.193 -1.145 1.906", "H -1.465 -2.794 1.766", "H -1.023 0.778 -0.962", "H 1.571 1.020 -1.041", "H -1.192 -0.624 -4.334", "H -1.648 -0.221 -2.911", "H 1.967 -0.593 -2.235", "H 3.377 -0.027 -1.904", "H 0.419 -1.103 -1.117", "H -0.047 -1.598 -2.493"], "saddle 2": ["F 1.699 0.929 0.582", "Si 0.668 0.665 -0.824", "Si 1.929 2.093 -2.213", "Si -1.243 1.669 0.124", "Si -0.528 -0.401 -2.708", "O 0.927 -1.034 -0.756", "O 1.819 -1.663 0.428", "F -0.509 -1.007 3.760", "O -0.257 -2.471 1.907", "O 0.985 1.265 3.288", "O -2.446 -2.222 0.319", "H 2.516 3.268 -1.508", "H 3.061 1.337 -2.823", "H 1.099 2.615 -3.335", "H -0.944 2.886 0.930", "H -1.944 0.707 1.022", "H -2.210 2.064 -0.937", "H 0.341 -1.094 -3.704", "H -1.254 0.660 -3.477", "H -1.586 -1.389 -2.328", "H 0.537 -2.185 1.373", "H 2.159 -0.838 0.832", "H -0.402 -1.655 2.926", "H -1.041 -2.382 1.304", "H 0.449 0.465 3.463", "H 1.260 1.173 2.358", "H -2.180 -2.042 -0.599", "H -2.906 -1.413 0.596"], "the products' complex": ["F 1.390 1.073 -2.480", "Si 1.178 0.249 -0.937", "Si 2.526 1.785 0.229", "Si 1.915 -1.737 -1.964", "Si -1.503 1.000 -2.176", "O -1.757 1.130 1.500", "O -0.487 0.561 -0.946", "F 0.971 -0.628 0.651", "O -1.016 -2.595 0.631", "O 0.276 0.152 3.163", "O -3.316 -1.107 1.283", "H 1.771 2.388 1.365", "H 3.040 2.908 -0.605", "H 3.711 1.101 0.821", "H 1.058 -2.060 -3.142", "H 3.302 -1.561 -2.487", "H 1.931 -2.939 -1.085", "H -1.354 0.098 -3.342", "H -1.279 2.403 -2.602", "H -2.879 0.879 -1.637", "H -1.112 0.890 2.202", "H 0.653 -0.156 2.311", "H -1.263 0.959 0.669", "H -0.321 -1.909 0.658", "H 0.893 0.830 3.477", "H -1.841 -2.114 0.864", "H -3.668 -1.340 2.156", "H -2.820 -0.260 1.424"]}, "run_times": ["search by a learned potential (OrbMol-v2) plus a model of solvation (28 atoms): 870 s on 32 vCPUs (Intel Xeon).", "convergence of saddles, with the descents to their ends, by B3LYP-D4 in C-PCM water, in PySCF, 3 runs (28 atoms): 779 to 1,400 s each on 8 vCPUs (AMD EPYC, Intel Xeon).", "relaxation of the lowest candidates by B3LYP-D4 in C-PCM water, in PySCF, 5 runs (28 atoms): 303 to 693 s each on 8 vCPUs (AMD EPYC, Intel Xeon).", "vibrations by B3LYP-D4 in C-PCM water, in PySCF, 5 runs (28 atoms): 454 to 712 s each on 32 vCPUs (AMD EPYC, Intel Xeon).", "search by a learned potential (OrbMol-v2) plus a model of solvation, 3 runs (14 to 15 atoms): 19 to 355 s each on 16 vCPUs (AMD EPYC).", "relaxation of the lowest candidates by B3LYP-D4 in C-PCM water, in PySCF, 5 runs (3 to 15 atoms): 17 to 177 s each on 4 vCPUs (AMD EPYC).", "vibrations by B3LYP-D4 in C-PCM water, in PySCF, 2 runs (14 to 15 atoms): 118 to 146 s each on 16 vCPUs (AMD EPYC).", "vibrations by B3LYP-D4 in C-PCM water, in PySCF, 3 runs (3 to 14 atoms): 7 to 247 s each on 4 vCPUs (AMD EPYC).", "search by a learned potential (OrbMol-v2) plus a model of solvation, 2 runs (3 to 4 atoms): 10 to 60 s each on 4 vCPUs (AMD EPYC).", "def2-TZVPD single points in PySCF, in four functionals in SMD water, and in ωB97M-V also in C-PCM and a vacuum, 10 runs (3 to 28 atoms): 18 to 1,804 s each on 4 vCPUs (AMD EPYC, Intel Xeon).", "ωB97M-V/def2-QZVPPD single point in SMD water, in PySCF, 5 runs (28 atoms): 276 to 517 s each on 16 vCPUs (AMD EPYC).", "ωB97M-V/def2-QZVPPD single point in SMD water, in PySCF, 2 runs (14 atoms): 106 to 157 s each on 4 vCPUs (AMD EPYC, Intel Xeon)."]}